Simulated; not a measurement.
{"formula": "SrCo3(P2O7)2", "space_group": "P2_1/c", "property": "surface energy and band edges", "of": {"face": "(1 0 0)", "termination": "O (out of PO), with half a plane of Sr at 0.68 Å, P (out of PO) at 1.40 Å and O at 1.53 Å beneath it as cut"}, "method": {"name": "r²SCAN+U (U = 2.3 eV on Co) on a slab, with HSE06 for the band edges that are marked so", "program": "dft", "known_error": "Magnets with a gap are untested, and on ten faces of other crystals ionisation energies were on average 0.8 eV too low in r²SCAN and 0.4 eV off in HSE06, and up to 1.7 and 1.1 too low. No slab in those tests had a U."}, "notes": ["The slab was started in the crystal's magnetic order, and no other was tried at the face.", "The band edges are the crystal's own, and leave out the face's states in the gap.", "The moments are sizes, for each element's outermost atoms, however deep those lie. Each is within a sphere whose radius is about 0.4 of its atom's shortest bond, so a change in that bond at the face changes the value by that alone.", "The cut isn't flat, but goes round some atoms.", "The cut breaks 10.8 Sr–O (2.57 to 2.72 Å) and 5.4 Co–O (2.11 Å) bonds per nm², for the two new faces together.", "The slab is bare and stoichiometric. A learned potential (PET-OMat) chose its cut and starting positions, from which r²SCAN+U relaxed it, with its middle held. A reconstruction may have been missed.", "The remaining notes are on the crystal's structure and ground state.", "In our tests on oxides, the gap in r²SCAN with a U missed measured ones by 0.5 eV on average, and was about as often too wide as too narrow.", "r²SCAN+U can choose the wrong magnetic order, or give one to a crystal that really has none."], "caution": "Some of these results are doubtful; see the notes after them.", "structure": {"cell": {"a": 7.483, "b": 7.739, "c": 9.539, "beta": 112.11}, "sites": [["Sr", "2a", 0, 0, 0], ["Co", "2b", 0.5, 0, 0], ["Co", "4e", 0.3137, 0.1257, 0.4731], ["P", "4e", 0.1037, 0.0571, 0.7022], ["P", "4e", 0.3889, 0.704, 0.1941], ["O", "4e", 0.098, 0.5164, 0.8051], ["O", "4e", 0.122, 0.1784, 0.5843], ["O", "4e", 0.1832, 0.629, 0.179], ["O", "4e", 0.2295, 0.1161, 0.8642], ["O", "4e", 0.3438, 0.6242, 0.6125], ["O", "4e", 0.4735, 0.5776, 0.1134], ["O", "4e", 0.5003, 0.711, 0.3646]], "relaxed_in": "r²SCAN+U (U = 2.3 eV on Co)", "starting_structure": "a measured one from the Crystallography Open Database", "slab": {"atoms": 132, "thickness_A": 20.8, "surface_cell": {"a": 7.74, "b": 9.54, "gamma": 90.0}}}, "values": {"surface_energy_J_per_m2": 0.79, "ionisation_energy_eV": 6.85, "electron_affinity_eV": 3.23, "ionisation_energy_hse06_eV": 7.4, "electron_affinity_hse06_eV": 2.6, "gap_at_face_eV": 3.47, "empty_surface_states_below_conduction_bottom_eV": 0.15, "tensile_surface_stress_averaged_over_directions_N_per_m": 0.4, "outer_atoms_move_out_from_slab_middle_A": {"O": {"least": -0.09, "greatest": 0.03}}, "moment_within_spheres_of_topmost_atoms_μB": {"Co": 2.56}, "their_moment_within_spheres_in_the_crystal_μB": {"Co": 2.65}}, "ground_state": {"method": "r²SCAN+U", "program": "dft", "energy_above_hull_meV_per_atom": 0, "magnetic_order": "antiferromagnetic"}, "notes_on_the_results": {"notes": ["In HSE06 the crystal and the slab may have their open shells in different states, so its band edges are less sure.", "In the slab's middle, the orbitals that have a U started from the crystal's own filling. Near its faces they went on from a thinner slab's, which had started from that too. The free atoms were slightly shaken. Some or all of the outer Co ions ended in another filling than the crystal's. The outer ions' other fillings weren't searched, and one may lie lower."]}, "run_times": {"this_property": ["The learned potential PET-OMat, first guess at the structure, which DFT may not use (44 atoms): 13 s on 4 vCPUs (AMD EPYC).", "The learned potential PET-OMat, screening and relaxations of candidate slabs, 5 runs: from 3.3 min (at most 96 atoms, 1 face) to 13 min (at most 200 atoms, 7 faces) on 16 vCPUs (AMD EPYC), summing to 31 min.", "r²SCAN+U relaxation in a fixed cell, 7 runs (spin-polarised): from 2.8 min (44 atoms, 36 k-points, 6 steps) to 9.0 min (88 atoms, 6 k-points, cell with vacuum, 8 steps) on 16 vCPUs (AMD EPYC), summing to 36 min.", "r²SCAN+U single point, 8 runs (spin-polarised): from 27 s (44 atoms, 36 k-points) to 3.3 min (132 atoms, 9 k-points, cell with vacuum) on 16 vCPUs (AMD EPYC), summing to 11 min.", "r²SCAN+U single point with band energies, 3 runs (spin-polarised): from 13 s (44 atoms, 12 k-points, bands at 1 k-point) to 7.0 min (132 atoms, 9 k-points, bands at 17 k-points, cell with vacuum) on 16 vCPUs (AMD EPYC), summing to 7.6 min.", "HSE06 single point with band energies (44 atoms, 12 k-points, bands at 2 k-points, spin-polarised): 2.9 min on 16 vCPUs (AMD EPYC).", "HSE06 single point (88 atoms, 4 k-points, spin-polarised, cell with vacuum): 5.7 h on 32 vCPUs (AMD EPYC).", "Together these used 207 vCPU-hours.", "These runs were for 3 cuts of its faces together."]}}